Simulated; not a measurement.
{"formula": "Cu3BrF4", "space_group": "P-1", "property": "orbital make-up of the electronic states", "method": {"name": "r²SCAN+U (U = 3 eV on Cu), with Löwdin's projections of the states", "program": "our DFT code", "known_error": "In our tests on eleven compounds of Cr to Ni, VASP's U, which acts on other orbitals than our DFT code's, gave the d states 1 to 9 points more of the valence edge, in one made the lowest empty state another band's, and moved the d states' centre up by up to 0.4 eV and the anion's p down by up to 0.6 in the five where those were compared, while another choice of orbitals often changes a share by 10 to 60% of itself."}, "notes": ["Our DFT code projects the states on free atoms' orbitals, made orthogonal by Löwdin's method, and our own script averages over energy, so counts and shares are approximate.", "A shell's centre is the mean energy of the middle 80% of its filled states, over all its element's atoms, and its marks are the means around their 10% and 90% points. Its count includes its share of the bonds, so a formally empty shell has one too.", "What a shell has below the lowest energy that is counted, as in the 2s bands of N, O and F, is left out, so its count can be short.", "Energies are from the valence-band top, and states are counted down to −12 eV. A shell may have gaps between its marks, so its centre is a mean and needn't be a level. Weight in a distant band can pull a mark far out, and the centre too.", "The U lowers the filled states of the shell that it acts on and raises the empty ones, so these figures depend on its size.", "The shares of the highest filled and the lowest empty state are means over any states that are degenerate with them. Those within 0.3 eV can differ, since a flatter band nearby can outweigh that state.", "The rest of the states lies in shells that aren't named, such as most elements' outer s, or in no orbital, as between the atoms. Most metals' empty p shells aren't projected on, so their neighbours' counts and shares take in part of that weight.", "These states are calculated without spin–orbit coupling, which would split Br 4p.", "The remaining notes are on the crystal's structure and ground state.", "In our tests on five chlorides and bromides, the gap in r²SCAN with a U was up to 1.5 eV too narrow. We have tested no fluoride, whose gap may be several eV too narrow.", "r²SCAN+U can choose the wrong magnetic order, or give one to a crystal that really has none.", "With a U, an order of the d orbitals can distort a crystal far more than it really does."], "caution": "The crystal's structure or ground state is in some doubt; see the notes after the results.", "structure": {"cell": {"a": 5.117, "b": 6.748, "c": 7.495, "alpha": 72.86, "beta": 85.27, "gamma": 68.55}, "sites": [["Cu", "1a", 0, 0, 0], ["Cu", "1b", 0, 0, 0.5], ["Cu", "2i", 0.2782, 0.4251, 0.1034], ["Cu", "2i", 0.2983, 0.4034, 0.6129], ["Br", "2i", 0.2873, 0.0244, 0.728], ["F", "2i", 0.0653, 0.2713, 0.0554], ["F", "2i", 0.085, 0.4498, 0.3339], ["F", "2i", 0.334, 0.6979, 0.4831], ["F", "2i", 0.4901, 0.4142, 0.871]], "relaxed_in": "r²SCAN+U (U = 3 eV on Cu)", "starting_structure": "a calculated one from the Alexandria database"}, "values": {"filled_shells": {"Cu 3d": {"electrons_per_atom": 9.4, "centre_eV": -3.55, "lower_mark_eV": -6.5, "upper_mark_eV": -1.2}, "Br 4p": {"electrons_per_atom": 5.5, "centre_eV": -3.54, "lower_mark_eV": -5.4, "upper_mark_eV": -1.4}, "F 2p": {"electrons_per_atom": 5.7, "centre_eV": -5.23, "lower_mark_eV": -7.3, "upper_mark_eV": -3.0}}, "shares_within_0.3_eV_of_the_valence_band_top_percent": {"Cu 3d": 73, "Br 4p": 15, "F 2p": 8, "the rest": 4}, "shares_within_0.3_eV_of_the_conduction_band_bottom_percent": {"Cu 3d": 74, "F 2p": 14, "Br 4p": 9, "the rest": 3}, "shares_of_the_highest_filled_state_percent": {"Cu 3d": 69, "Br 4p": 18, "F 2p": 9, "the rest": 4}, "shares_of_the_lowest_empty_state_percent": {"Cu 3d": 78, "F 2p": 11, "Br 4p": 8, "the rest": 3}}, "ground_state": {"method": "r²SCAN+U", "program": "our DFT code", "energy_above_hull_meV_per_atom": 87, "magnetic_order": "antiferromagnetic", "kind_of_order_is_decided_in_this_method": false}, "notes_on_the_results": {"notes": ["The remaining notes are on the crystal's structure and ground state.", "The crystal's relaxation began in space group C2/c with 16 atoms in the primitive cell, and didn't keep that symmetry.", "The electrons with a U may settle in several states, and this is the lowest that a search found in this cell."]}, "run_times": {"this_property": ["Our DFT code, r²SCAN+U single point with density of states (32 atoms, 80 k-points, 504-point k-mesh for the density of states, spin-polarised): 7.5 min on 16 vCPUs (Intel Xeon)."]}}